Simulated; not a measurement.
{"material": "TiN on AlGaSb₂(110)", "family": "semiconductors under one contact", "design": {"semiconductor": "AlGaSb2", "face": "(110)", "contact": "TiN"}, "name": "TiN on AlGaSb₂(110)", "semiconductor": "AlGaSb2", "semiconductor_face": "(110)", "contact": "TiN", "contact_structure": "rock salt", "contact_space_group": "Fm-3m", "spin": "none, so any magnetic order is left out", "terminating_element": null, "segregated_element": null, "method": "Periodic cells of alternating semiconductor and contact, each with two interfaces and its own orientation of the contact, which takes the strain. The learned potential PET-MAD chose each cell's endings and arrangement. Our DFT code then relaxed all but the semiconductor's middle in r²SCAN (PAW, 480 eV). A barrier joins r²SCAN's Fermi level to the bulk's HSE06 band edges through the electrostatic potential in that middle, with spin–orbit coupling in the valence edge. It and the interface energy are means of the cell's two interfaces. The interface energy is against the bulk semiconductor and the strained contact, whose strain energy is the learned potential's, at the chemical potentials given, which are in the middle of any range that is left free, and against the pure element for any added atoms. That with no reservoir has each cell at the potentials that favour it least, of those that the two crystals allow with the difference between the two mixed elements held as given. A relaxation has settled once its forces are under 0.12 eV/Å and the next step promises under 0.03 eV, or once they are under 0.35 eV/Å and two steps have gained under 0.03 eV.", "check_against_measurements": {"summary": "The calculated electron barriers were compared with 84 published values, for cleanly laid metals and a few silicides on 16 semiconductors, and their difference between two semiconductors under one contact was 0.42 eV off (root mean square), or 0.38 eV without two partly finished cases. Diamond, SiC, GaN and ZnO were then set aside, as their barriers had been 0.6 to 1.2 eV off in separate checks of changing the contact, and on the other eleven it was 0.30 eV off, against 0.58 eV for predicting none, with barriers that were 0.16 eV too low on average, and nearly 0.4 eV on ZnS, ZnTe and CdTe. The difference between two contacts on one III–V crystal was worse than predicting none, and so was that between two nitrides or other such compounds on Si or Ge. On Ge, counting a later comparison, six of the seven contacts that were calculated under 0.35 eV measure 0.49 to 0.60. The ordered alloys, InAs, GaSb, AlSb, AlP, BP, BAs, BeTe, CdSe, the polar faces of CdS, compound contacts on any of these but Si and Ge, hole barriers, interface energies and the effect of changing the face are unchecked.", "properties": {"electron barrier": {"bar": "missed, with an error in a change of 0.42 eV, against a bar of 0.40 and 1.50 for predicting no change, once two partly finished cases are counted", "least_change_taken_as_resolved": "0.45 eV"}}, "failed": {"a barrier's change between two contacts on one III–V crystal": "an error in a change of 0.22 eV, against a bar of 0.40 and 0.17 for predicting no change", "a barrier's change between two nitrides or other such compounds on Si or Ge": "an error in a change of 0.36 eV, against a bar of 0.40 and 0.26 for predicting no change"}}, "notes": ["every interface is clean and at 0 K; the search lets the outer 3 to 4 Å of each crystal mix, which for a reactive metal can take up most or all of the contact, as that may be only 11 Å thick", "the search is short and can miss the lowest arrangement, and the barriers have no image lowering or band bending", "the k-mesh is shifted to leave out the zone's centre, so states at a band's very edge aren't sampled; a negative barrier means that the Fermi level lies in the band, and its size is rough", "VASP supplied the band edges' small steps from the k-mesh to the true extrema, and the spin–orbit shift", "the two mixed elements' chemical potentials differ as the energies of formation of AlSb and GaSb do, or as nearly as the contact allows", "AlGaSb₂ is an ordered crystal, which stands for the alloy with equal parts", "a parent compound's calculated gap is 0.2 to 0.4 eV too narrow, so this crystal's is probably narrower than the real alloy's"], "electron_barrier_eV": 0.58, "hole_barrier_eV": 0.27, "hse06_band_gap_eV": 0.85, "interface_energy_J_per_m2": 1.61, "interface_energy_with_no_reservoir_J_per_m2": 1.68, "values_are": "means over the cells", "cells_without_a_result": 0, "barrier_standard_error_eV": 0.1, "barrier_standard_error_is": "from these cells' scatter", "chemical_potentials_against_the_elements_eV": {"Al": -0.3, "Ga": -0.23, "Sb": -0.23, "Ti": -1.95, "N": -1.95}, "cells": [{"contact_face": "(100)", "contact_strains_percent": [2.8, -2.9], "area_angstrom2": 53.6, "formula": "Al12Ga12N42Sb22Ti42", "electron_barrier_eV": 0.68, "hole_barrier_eV": 0.17, "interface_energy_J_per_m2": 1.6, "k_mesh": [4, 4, 1], "largest_force_eV_per_angstrom": 0.118, "relaxation_settled": true, "thickest_mixed_layer_angstrom": 0.0, "contact_atoms": 84, "contact_atoms_over_3.6_angstrom_from_the_semiconductors": 60, "structure_from_the_learned_potential": {"lattice_angstrom": [[0.0, 6.152, 0.0], [-8.716, 0.0, 0.0], [1.446, -0.041, 40.648]], "species": ["N", "N", "N", "N", "N", "N", "Ti", "Ti", "Ti", "Ti", "Ti", "Ti", "Ti", "Ti", "Ti", "Ti", "Ti", "Ti", "N", "N", "N", "N", "N", "N", "Al", "Ga", "Sb", "Sb", "Ga", "Sb", "Al", "Al", "Sb", "Ga", "Sb", "Sb", "Ga", "Sb", "Al", "Sb", "Al", "Ga", "Sb", "Ga", "Sb", "Sb", "Al", "Sb", "Al", "Ga", "Sb", "Ga", "Sb", "Sb", "Al", "Sb", "Al", "Ga", "Sb", "Ga", "Sb", "Sb", "Al", "Al", "Sb", "Ga", "Sb", "Sb", "Ga", "Al", "N", "N", "N", "N", "N", "N", "Ti", "Ti", "Ti", "Ti", "Ti", "Ti", "Ti", "Ti", "Ti", "Ti", "Ti", "Ti", "N", "N", "N", "N", "N", "N", "N", "N", "N", "N", "N", "N", "Ti", "Ti", "Ti", "Ti", "Ti", "Ti", "N", "N", "N", "N", "N", "N", "Ti", "Ti", "Ti", "Ti", "Ti", "Ti", "N", "N", "N", "N", "N", "N", "Ti", "Ti", "Ti", "Ti", "Ti", "Ti"], "cartesian_positions_angstrom": [[-4.346, 5.222, -17.162], [-7.25, 2.148, -17.154], [-1.442, 2.148, -17.152], [-4.346, 2.145, -17.157], [-1.432, 5.216, -17.142], [-7.26, 5.216, -17.144], [-2.886, 0.606, -17.192], [-5.811, 0.606, -17.192], [0.011, 0.624, -17.174], [-5.806, 3.687, -17.171], [-2.89, 3.687, -17.17], [0.011, 3.665, -17.115], [-4.347, 2.151, -15.147], [-1.463, 5.272, -15.128], [-7.23, 5.273, -15.128], [-4.346, 5.206, -15.092], [-1.488, 2.105, -15.078], [-7.206, 2.103, -15.079], [-5.797, 0.602, -15.094], [-2.894, 0.601, -15.093], [0.012, 0.609, -15.065], [-5.783, 3.694, -15.048], [-2.908, 3.694, -15.048], [0.012, 3.671, -14.929], [0.012, 3.528, -12.996], [-4.355, 6.08, -12.352], [-1.976, 1.636, -12.099], [-6.729, 1.638, -12.097], [0.009, 5.917, -11.898], [-4.357, 4.681, -9.94], [-2.178, 3.099, -9.836], [-6.54, 3.102, -9.833], [-0.0, 4.618, -9.602], [-4.357, 6.1, -7.674], [-2.22, 1.553, -7.648], [-6.494, 1.551, -7.647], [-0.0, 0.094, -7.548], [-4.358, 4.62, -5.448], [-6.537, 3.076, -5.448], [0.0, 4.62, -5.448], [-2.179, 3.076, -5.448], [-4.358, 0.0, -3.269], [-6.537, 1.532, -3.269], [0.0, 0.0, -3.269], [-2.179, 1.532, -3.269], [-4.358, 4.62, -1.09], [-6.537, 3.076, -1.09], [0.0, 4.62, -1.09], [-2.179, 3.076, -1.09], [-4.358, 0.0, 1.09], [-6.537, 1.532, 1.09], [0.0, 0.0, 1.09], [-2.179, 1.532, 1.09], [-4.358, 4.62, 3.269], [-6.537, 3.076, 3.269], [0.0, 4.62, 3.269], [-2.179, 3.076, 3.269], [-4.358, 0.0, 5.448], [-6.537, 1.532, 5.448], [0.0, 0.0, 5.448], [-2.179, 1.532, 5.448], [-4.36, 4.544, 7.476], [-2.156, 3.062, 7.65], [-6.565, 3.059, 7.652], [0.0, 4.683, 7.72], [-4.353, 5.889, 9.741], [-2.362, 1.599, 9.92], [-6.35, 1.599, 9.922], [0.001, 6.024, 10.157], [-4.353, 3.491, 10.822], [-4.356, 3.629, 12.754], [-7.277, 3.653, 12.871], [-1.434, 3.652, 12.871], [-4.356, 0.568, 12.889], [-7.263, 0.557, 12.918], [-1.448, 0.558, 12.917], [-2.857, 2.063, 12.902], [-5.857, 2.064, 12.902], [0.002, 5.166, 12.913], [-2.884, 5.228, 12.948], [-5.829, 5.228, 12.951], [0.002, 2.109, 12.97], [-4.358, 3.621, 14.941], [-1.458, 3.644, 14.994], [-7.258, 3.644, 14.996], [-4.358, 0.582, 14.997], [-1.463, 0.564, 15.016], [-7.253, 0.564, 15.018], [-2.913, 5.174, 14.964], [-5.8, 5.174, 14.966], [0.002, 2.103, 14.98], [-5.811, 2.106, 14.977], [-2.902, 2.106, 14.976], [0.002, 5.18, 14.983], [-1.449, 0.565, 17.133], [-7.262, 0.565, 17.136], [-4.356, 0.566, 17.126], [-1.451, 3.642, 17.126], [-7.26, 3.642, 17.13], [-4.356, 3.641, 17.1], [0.002, 2.107, 17.098], [-5.81, 2.105, 17.092], [-2.904, 2.105, 17.09], [0.002, 5.179, 17.106], [-5.811, 5.18, 17.09], [-2.903, 5.18, 17.087], [0.005, 5.178, 19.244], [-5.807, 5.178, 19.236], [-2.903, 5.178, 19.227], [0.004, 2.105, 19.239], [-5.807, 2.106, 19.235], [-2.903, 2.105, 19.232], [-7.26, 0.567, 19.24], [-4.357, 0.567, 19.234], [-1.45, 0.566, 19.237], [-7.26, 3.643, 19.242], [-4.357, 3.643, 19.232], [-1.45, 3.644, 19.237], [-7.259, 3.642, 21.372], [-4.355, 3.643, 21.341], [-1.448, 3.643, 21.345], [-7.259, 0.567, 21.345], [-4.353, 0.566, 21.336], [-1.449, 0.566, 21.338], [-5.807, 5.181, 21.386], [-2.903, 5.18, 21.367], [0.002, 5.181, 21.388], [-5.807, 2.107, 21.382], [-2.903, 2.109, 21.376], [0.003, 2.107, 21.384]]}, "structure_relaxed_in_r2scan": {"lattice_angstrom": [[0.0, 6.152, 0.0], [-8.716, 0.0, 0.0], [1.445, -0.031, 40.658]], "species": ["N", "N", "N", "N", "N", "N", "Ti", "Ti", "Ti", "Ti", "Ti", "Ti", "Ti", "Ti", "Ti", "Ti", "Ti", "Ti", "N", "N", "N", "N", "N", "N", "Al", "Ga", "Sb", "Sb", "Ga", "Sb", "Al", "Al", "Sb", "Ga", "Sb", "Sb", "Ga", "Sb", "Al", "Sb", "Al", "Ga", "Sb", "Ga", "Sb", "Sb", "Al", "Sb", "Al", "Ga", "Sb", "Ga", "Sb", "Sb", "Al", "Sb", "Al", "Ga", "Sb", "Ga", "Sb", "Sb", "Al", "Al", "Sb", "Ga", "Sb", "Sb", "Ga", "Al", "N", "N", "N", "N", "N", "N", "Ti", "Ti", "Ti", "Ti", "Ti", "Ti", "Ti", "Ti", "Ti", "Ti", "Ti", "Ti", "N", "N", "N", "N", "N", "N", "N", "N", "N", "N", "N", "N", "Ti", "Ti", "Ti", "Ti", "Ti", "Ti", "N", "N", "N", "N", "N", "N", "Ti", "Ti", "Ti", "Ti", "Ti", "Ti", "N", "N", "N", "N", "N", "N", "Ti", "Ti", "Ti", "Ti", "Ti", "Ti"], "cartesian_positions_angstrom": [[-4.348, 5.208, -17.166], [-7.247, 2.134, -17.164], [-1.45, 2.133, -17.159], [-4.349, 2.139, -17.161], [-1.44, 5.211, -17.147], [-7.257, 5.21, -17.146], [-2.892, 0.59, -17.192], [-5.808, 0.592, -17.183], [0.012, 0.614, -17.188], [-5.816, 3.678, -17.182], [-2.884, 3.679, -17.18], [0.012, 3.659, -17.105], [-4.35, 2.144, -15.15], [-1.474, 5.256, -15.129], [-7.224, 5.256, -15.126], [-4.349, 5.216, -15.064], [-1.507, 2.094, -15.09], [-7.191, 2.092, -15.09], [-5.802, 0.586, -15.085], [-2.895, 0.586, -15.092], [0.009, 0.6, -15.086], [-5.792, 3.682, -15.056], [-2.903, 3.68, -15.056], [0.009, 3.649, -14.915], [0.011, 3.535, -12.994], [-4.35, 6.086, -12.374], [-1.963, 1.621, -12.107], [-6.738, 1.621, -12.106], [0.009, 5.915, -11.931], [-4.356, 4.689, -9.962], [-2.163, 3.098, -9.827], [-6.549, 3.099, -9.826], [0.002, 4.638, -9.605], [-4.357, 6.092, -7.672], [-2.224, 1.542, -7.644], [-6.49, 1.542, -7.644], [0.001, 0.097, -7.542], [-4.358, 4.62, -5.448], [-6.537, 3.076, -5.448], [0.0, 4.62, -5.448], [-2.179, 3.076, -5.448], [-4.358, 0.0, -3.269], [-6.537, 1.532, -3.269], [0.0, 0.0, -3.269], [-2.179, 1.532, -3.269], [-4.358, 4.62, -1.09], [-6.537, 3.076, -1.09], [0.0, 4.62, -1.09], [-2.179, 3.076, -1.09], [-4.358, 0.0, 1.09], [-6.537, 1.532, 1.09], [0.0, 0.0, 1.09], [-2.179, 1.532, 1.09], [-4.358, 4.62, 3.269], [-6.537, 3.076, 3.269], [0.0, 4.62, 3.269], [-2.179, 3.076, 3.269], [-4.358, 0.0, 5.448], [-6.537, 1.532, 5.448], [0.0, 0.0, 5.448], [-2.179, 1.532, 5.448], [-4.359, 4.569, 7.485], [-2.168, 3.067, 7.644], [-6.551, 3.067, 7.644], [-0.0, 4.695, 7.739], [-4.36, 5.898, 9.778], [-2.376, 1.594, 9.928], [-6.341, 1.594, 9.927], [-0.0, 6.038, 10.183], [-4.357, 3.503, 10.816], [-4.354, 3.614, 12.736], [-7.269, 3.648, 12.874], [-1.442, 3.646, 12.874], [-4.354, 0.568, 12.904], [-7.26, 0.551, 12.902], [-1.45, 0.552, 12.909], [-2.838, 2.06, 12.908], [-5.872, 2.058, 12.909], [0.004, 5.182, 12.881], [-2.872, 5.222, 12.946], [-5.837, 5.223, 12.943], [0.004, 2.108, 12.966], [-4.358, 3.626, 14.923], [-1.461, 3.646, 14.997], [-7.246, 3.645, 14.999], [-4.357, 0.58, 15.006], [-1.454, 0.555, 15.01], [-7.254, 0.558, 15.001], [-2.905, 5.177, 14.964], [-5.804, 5.177, 14.962], [0.004, 2.106, 14.978], [-5.815, 2.1, 14.982], [-2.895, 2.1, 14.977], [0.004, 5.174, 14.983], [-1.449, 0.566, 17.122], [-7.262, 0.563, 17.127], [-4.354, 0.566, 17.114], [-1.449, 3.64, 17.114], [-7.261, 3.642, 17.111], [-4.355, 3.639, 17.097], [0.002, 2.104, 17.114], [-5.81, 2.105, 17.123], [-2.901, 2.107, 17.117], [0.002, 5.177, 17.141], [-5.812, 5.173, 17.101], [-2.898, 5.172, 17.103], [0.006, 5.176, 19.252], [-5.808, 5.177, 19.237], [-2.906, 5.176, 19.223], [0.003, 2.101, 19.235], [-5.808, 2.103, 19.238], [-2.904, 2.101, 19.24], [-7.256, 0.565, 19.255], [-4.362, 0.565, 19.22], [-1.451, 0.564, 19.237], [-7.254, 3.64, 19.22], [-4.363, 3.64, 19.254], [-1.451, 3.642, 19.238], [-7.261, 3.64, 21.378], [-4.356, 3.643, 21.364], [-1.451, 3.641, 21.36], [-7.262, 0.567, 21.361], [-4.354, 0.564, 21.347], [-1.451, 0.566, 21.352], [-5.805, 5.175, 21.374], [-2.902, 5.178, 21.334], [-0.002, 5.174, 21.373], [-5.808, 2.105, 21.353], [-2.903, 2.104, 21.361], [0.0, 2.108, 21.358]]}}, {"contact_face": "(110)", "contact_strains_percent": [3.0, 2.8], "area_angstrom2": 53.6, "formula": "Al16Ga12N36Sb26Ti36", "electron_barrier_eV": 0.48, "hole_barrier_eV": 0.37, "interface_energy_J_per_m2": 1.62, "k_mesh": [4, 4, 1], "largest_force_eV_per_angstrom": 0.05, "relaxation_settled": true, "thickest_mixed_layer_angstrom": 0.0, "contact_atoms": 72, "contact_atoms_over_3.6_angstrom_from_the_semiconductors": 42, "structure_from_the_learned_potential": {"lattice_angstrom": [[4.358, 6.152, 0.0], [-4.358, 6.152, 0.0], [0.004, -3.124, 41.872]], "species": ["Ti", "Ti", "Ti", "Ti", "N", "N", "N", "N", "Ti", "Ti", "N", "N", "Ti", "N", "N", "Ti", "Ti", "Ti", "Ti", "Ti", "N", "N", "N", "N", "Al", "Al", "Al", "Sb", "Sb", "Sb", "Sb", "Ga", "Ga", "Al", "Al", "Sb", "Sb", "Sb", "Sb", "Ga", "Ga", "Sb", "Al", "Sb", "Al", "Ga", "Sb", "Ga", "Sb", "Sb", "Al", "Sb", "Al", "Ga", "Sb", "Ga", "Sb", "Sb", "Al", "Sb", "Al", "Ga", "Sb", "Ga", "Sb", "Sb", "Sb", "Al", "Al", "Ga", "Ga", "Sb", "Sb", "Sb", "Sb", "Al", "Al", "Al", "N", "N", "N", "N", "Ti", "Ti", "Ti", "Ti", "Ti", "N", "N", "Ti", "N", "N", "Ti", "Ti", "N", "N", "N", "N", "Ti", "Ti", "Ti", "Ti", "N", "N", "N", "N", "Ti", "Ti", "Ti", "Ti", "N", "N", "N", "N", "Ti", "Ti", "Ti", "Ti", "N", "N", "N", "N", "Ti", "Ti", "Ti", "Ti"], "cartesian_positions_angstrom": [[0.057, 3.203, -19.064], [0.058, 6.268, -19.065], [0.071, 9.354, -19.058], [0.072, 0.117, -19.06], [2.248, 6.247, -19.087], [2.247, 3.218, -19.085], [-2.112, 6.265, -19.074], [-2.112, 3.199, -19.07], [-2.112, 7.839, -17.65], [2.248, 7.767, -17.644], [0.078, 7.812, -17.606], [0.078, 1.659, -17.605], [2.236, 4.735, -17.609], [0.047, 4.733, -17.573], [0.08, 10.886, -17.556], [-2.112, 4.735, -17.492], [0.017, 6.279, -16.204], [0.02, 3.18, -16.198], [-4.197, 6.286, -16.186], [0.164, 9.323, -16.18], [-2.124, 3.091, -16.156], [-2.134, 6.375, -16.135], [2.228, 3.177, -16.062], [2.223, 6.291, -16.038], [2.227, 4.728, -14.852], [-1.848, 7.796, -14.838], [2.503, 7.871, -14.829], [-0.204, 4.603, -13.825], [0.277, 10.735, -13.802], [2.163, 7.664, -12.119], [-2.198, 7.768, -12.103], [0.016, 0.072, -11.771], [-0.052, 6.226, -11.766], [2.187, 9.244, -9.909], [2.19, 3.145, -9.885], [-0.007, 4.62, -9.699], [0.026, 10.775, -9.698], [2.181, 7.716, -7.685], [-2.177, 7.73, -7.685], [-0.005, 6.195, -7.575], [0.006, 0.044, -7.574], [0.0, 10.772, -5.448], [2.179, 3.076, -5.448], [0.0, 4.62, -5.448], [-2.179, 3.076, -5.448], [4.358, 6.152, -3.269], [-2.179, 7.684, -3.269], [0.0, 6.152, -3.269], [2.179, 7.684, -3.269], [0.0, 10.772, -1.09], [2.179, 3.076, -1.09], [0.0, 4.62, -1.09], [-2.179, 3.076, -1.09], [4.358, 6.152, 1.09], [-2.179, 7.684, 1.09], [0.0, 6.152, 1.09], [2.179, 7.684, 1.09], [0.0, 10.772, 3.269], [2.179, 3.076, 3.269], [0.0, 4.62, 3.269], [-2.179, 3.076, 3.269], [4.358, 6.152, 5.448], [-2.179, 7.684, 5.448], [0.0, 6.152, 5.448], [2.179, 7.684, 5.448], [0.019, 10.716, 7.541], [-0.008, 4.562, 7.542], [-2.172, 9.224, 7.668], [2.184, 9.179, 7.696], [-0.057, 6.183, 9.594], [0.009, 0.028, 9.597], [-2.202, 7.721, 9.911], [2.157, 7.624, 9.929], [0.269, 10.691, 11.626], [-0.208, 4.555, 11.649], [2.514, 7.832, 12.647], [-1.848, 7.759, 12.656], [2.221, 4.69, 12.675], [2.223, 6.252, 13.86], [-2.133, 9.287, 13.887], [-2.134, 6.336, 13.957], [-2.127, 3.046, 13.979], [0.162, 9.282, 14.004], [-4.194, 6.245, 14.01], [0.022, 3.138, 14.024], [0.012, 6.238, 14.029], [-2.112, 4.688, 15.317], [0.08, 10.841, 15.379], [0.047, 4.689, 15.396], [2.236, 4.692, 15.433], [0.079, 7.769, 15.429], [0.08, 1.616, 15.429], [2.247, 7.724, 15.466], [-2.11, 7.797, 15.471], [-2.11, 3.153, 16.894], [-2.109, 6.219, 16.896], [-2.108, 9.325, 16.908], [2.25, 6.202, 16.911], [0.073, 9.309, 16.881], [-4.284, 6.222, 16.883], [0.06, 3.157, 16.887], [0.06, 6.222, 16.889], [0.072, 7.766, 18.374], [0.075, 10.838, 18.372], [0.07, 1.611, 18.374], [0.065, 4.687, 18.376], [-2.111, 4.688, 18.366], [-2.11, 7.773, 18.376], [2.249, 4.689, 18.37], [2.249, 7.755, 18.376], [-2.108, 9.301, 19.847], [2.25, 6.223, 19.855], [-2.108, 3.148, 19.847], [-2.108, 6.226, 19.84], [-4.289, 6.225, 19.846], [0.066, 3.149, 19.849], [0.069, 6.226, 19.848], [0.073, 9.301, 19.849], [0.072, 4.688, 21.321], [0.076, 7.761, 21.322], [0.072, 10.838, 21.321], [0.066, 1.609, 21.319], [2.249, 7.763, 21.332], [-2.108, 4.696, 21.32], [-2.108, 7.763, 21.326], [2.25, 4.678, 21.322]]}, "structure_relaxed_in_r2scan": {"lattice_angstrom": [[4.358, 6.152, 0.0], [-4.358, 6.152, 0.0], [0.002, -3.12, 41.841]], "species": ["Ti", "Ti", "Ti", "Ti", "N", "N", "N", "N", "Ti", "Ti", "N", "N", "Ti", "N", "N", "Ti", "Ti", "Ti", "Ti", "Ti", "N", "N", "N", "N", "Al", "Al", "Al", "Sb", "Sb", "Sb", "Sb", "Ga", "Ga", "Al", "Al", "Sb", "Sb", "Sb", "Sb", "Ga", "Ga", "Sb", "Al", "Sb", "Al", "Ga", "Sb", "Ga", "Sb", "Sb", "Al", "Sb", "Al", "Ga", "Sb", "Ga", "Sb", "Sb", "Al", "Sb", "Al", "Ga", "Sb", "Ga", "Sb", "Sb", "Sb", "Al", "Al", "Ga", "Ga", "Sb", "Sb", "Sb", "Sb", "Al", "Al", "Al", "N", "N", "N", "N", "Ti", "Ti", "Ti", "Ti", "Ti", "N", "N", "Ti", "N", "N", "Ti", "Ti", "N", "N", "N", "N", "Ti", "Ti", "Ti", "Ti", "N", "N", "N", "N", "Ti", "Ti", "Ti", "Ti", "N", "N", "N", "N", "Ti", "Ti", "Ti", "Ti", "N", "N", "N", "N", "Ti", "Ti", "Ti", "Ti"], "cartesian_positions_angstrom": [[0.036, 3.212, -19.044], [0.045, 6.253, -19.044], [0.076, 9.36, -19.044], [0.065, 0.102, -19.051], [2.241, 6.258, -19.079], [2.237, 3.211, -19.075], [-2.12, 6.266, -19.071], [-2.119, 3.184, -19.072], [-2.112, 7.837, -17.679], [2.221, 7.764, -17.656], [0.07, 7.818, -17.58], [0.062, 1.659, -17.58], [2.218, 4.723, -17.607], [0.052, 4.727, -17.546], [0.078, 10.878, -17.531], [-2.101, 4.73, -17.512], [-0.021, 6.269, -16.227], [-0.004, 3.183, -16.206], [-4.163, 6.276, -16.212], [0.188, 9.328, -16.192], [-2.129, 3.051, -16.155], [-2.136, 6.403, -16.15], [2.216, 3.183, -16.027], [2.216, 6.281, -16.015], [2.21, 4.729, -14.815], [-1.812, 7.794, -14.82], [2.568, 7.843, -14.81], [-0.239, 4.653, -13.854], [0.271, 10.782, -13.827], [2.166, 7.67, -12.105], [-2.194, 7.748, -12.092], [0.008, 0.084, -11.754], [-0.034, 6.237, -11.754], [2.191, 9.234, -9.885], [2.192, 3.121, -9.87], [0.0, 4.616, -9.708], [0.024, 10.769, -9.707], [2.182, 7.699, -7.67], [-2.176, 7.713, -7.67], [-0.003, 6.174, -7.58], [0.008, 0.022, -7.579], [0.0, 10.772, -5.448], [2.179, 3.076, -5.448], [0.0, 4.62, -5.448], [-2.179, 3.076, -5.448], [4.358, 6.152, -3.269], [-2.179, 7.684, -3.269], [0.0, 6.152, -3.269], [2.179, 7.684, -3.269], [0.0, 10.772, -1.09], [2.179, 3.076, -1.09], [0.0, 4.62, -1.09], [-2.179, 3.076, -1.09], [4.358, 6.152, 1.09], [-2.179, 7.684, 1.09], [0.0, 6.152, 1.09], [2.179, 7.684, 1.09], [0.0, 10.772, 3.269], [2.179, 3.076, 3.269], [0.0, 4.62, 3.269], [-2.179, 3.076, 3.269], [4.358, 6.152, 5.448], [-2.179, 7.684, 5.448], [0.0, 6.152, 5.448], [2.179, 7.684, 5.448], [0.022, 10.731, 7.548], [0.004, 4.576, 7.548], [-2.164, 9.224, 7.666], [2.192, 9.192, 7.687], [-0.03, 6.202, 9.588], [0.008, 0.049, 9.59], [-2.191, 7.714, 9.906], [2.168, 7.638, 9.925], [0.272, 10.742, 11.655], [-0.239, 4.614, 11.682], [2.557, 7.798, 12.641], [-1.801, 7.75, 12.641], [2.21, 4.682, 12.643], [2.215, 6.236, 13.84], [-2.141, 9.29, 13.856], [-2.134, 6.364, 13.98], [-2.131, 3.011, 13.979], [0.196, 9.287, 14.019], [-4.17, 6.234, 14.041], [-0.008, 3.144, 14.032], [-0.018, 6.23, 14.056], [-2.101, 4.69, 15.34], [0.079, 10.836, 15.359], [0.052, 4.685, 15.374], [2.218, 4.701, 15.435], [0.062, 7.777, 15.408], [0.071, 1.618, 15.407], [2.242, 7.725, 15.5], [-2.132, 7.795, 15.491], [-2.118, 3.15, 16.897], [-2.119, 6.233, 16.903], [-2.118, 9.313, 16.907], [2.24, 6.208, 16.902], [0.068, 9.32, 16.873], [-4.282, 6.214, 16.877], [0.047, 3.17, 16.869], [0.039, 6.209, 16.876], [0.062, 7.767, 18.367], [0.067, 10.839, 18.379], [0.058, 1.614, 18.368], [0.054, 4.688, 18.381], [-2.126, 4.679, 18.324], [-2.121, 7.789, 18.393], [2.246, 4.7, 18.314], [2.236, 7.731, 18.359], [-2.12, 9.302, 19.834], [2.238, 6.226, 19.846], [-2.12, 3.15, 19.834], [-2.12, 6.225, 19.823], [-4.3, 6.221, 19.833], [0.04, 3.149, 19.835], [0.06, 6.23, 19.832], [0.078, 9.302, 19.836], [0.06, 4.688, 21.3], [0.067, 7.762, 21.29], [0.063, 10.839, 21.302], [0.054, 1.61, 21.288], [2.233, 7.778, 21.344], [-2.123, 4.716, 21.31], [-2.112, 7.753, 21.356], [2.24, 4.659, 21.275]]}}], "notes_on_the_results": {"notes": ["the search could add or remove atoms at the chemical potentials given, as if from a reservoir, and the interface energy includes what that gained; had the two crystals been their only source, with pure elements left over or the alloy's proportions shifted, the same cells would give 1.68 J/m², or less if those elements reacted in turn"]}, "run_times": ["structure search with the learned potential PET-MAD, 5 runs (126 to 201 atoms): 584 to 1,202 s each on 16 vCPUs (AMD EPYC).", "r²SCAN relaxation in our DFT code, 2 runs (126 to 130 atoms): 96 to 147 s each on 16 vCPUs (AMD EPYC, Intel Xeon).", "r²SCAN single point in our DFT code (130 atoms): 676 s on 16 vCPUs (Intel Xeon).", "r²SCAN single point in our DFT code (126 atoms): 194 s on 16 vCPUs (AMD EPYC)."]}